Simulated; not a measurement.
{"formula": "InBi", "space_group": "P4/nmm", "property": "Bader charges", "method": {"name": "r²SCAN+rVV10, with Bader's analysis of the density", "program": "our DFT code", "known_error": "In our tests on over 100 crystals, our DFT code's and VASP's mean charges of an element differed by 0.01 e in the median, and by about 0.3 e at most, in perchlorates, where our DFT code's match a calculation with all the electrons."}, "notes": ["A Bader charge is not an oxidation state: in a salt it's usually smaller, and in an alloy it also counts how the atoms share the space.", "Our own script averages the atoms' charges, and gives any maximum of the density on a bond between two like atoms of a non-metal or metalloid to those atoms.", "Electrons between the atoms, as in an electride, count as an atom's unless the density has a maximum there.", "The values leave out spin–orbit coupling.", "The remaining notes are on the crystal's structure and ground state.", "A real form can lie above another if it is made at high pressure or temperature. DFT can also misrank two forms, as r²SCAN puts rutile above anatase, and hcp Co above bcc."], "caution": "The crystal's structure or ground state is in some doubt; see the notes after the results.", "structure": {"origin_choice": 2, "cell": {"a": 4.863, "c": 5.157}, "sites": [["In", "2a", 0.75, 0.25, 0], ["Bi", "2c", 0.25, 0.25, 0.3667]], "relaxed_in": "r²SCAN+rVV10", "starting_structure": "a measured one from the Crystallography Open Database"}, "values": {"mean_charges_e": {"In": 0.25, "Bi": -0.25}, "mean_basin_volumes_Å3": {"In": 26.1, "Bi": 34.9}}, "ground_state": {"method": "r²SCAN+rVV10", "program": "our DFT code", "energy_above_hull_meV_per_atom": 12, "magnetic_order": "none"}, "notes_on_the_results": {"notes": ["The remaining notes are on the crystal's structure and ground state.", "Its cell's c ends 8% longer than in the measured structure from which it began, which is beyond the usual error.", "The crystal lies 12 meV per atom above another structure of this formula, one from the Materials Project in space group F-43m.", "Spin–orbit coupling takes the ground state's density of states at the Fermi level from 0.23 to 0.16 per eV per atom."]}, "run_times": {"this_property": ["Our DFT code, r²SCAN+rVV10 single point with Bader charges (4 atoms, 1,764 k-points): 9 s on 4 vCPUs (AMD EPYC)."]}}